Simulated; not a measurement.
{"formula": "Cs3LaPu2S6", "space_group": "C2/m", "property": "magnetic ordering temperature, exchange couplings and magnons", "method": {"name": "r²SCAN+rVV10 fit to collinear orders' energies, with a classical Monte Carlo", "program": "The DFT code and UppASD 6.0.2", "known_error": "Our tests had too few crystals with such spins to give its error."}, "notes": ["These values belong to the calculated collinear order, which may well not be the real one, and another order would have others.", "The couplings are from the energies of collinear orders, with the relaxed crystal held. 16 runs were made, in cells of up to 24 atoms. The k-meshes have 24 to 48 points.", "The Curie–Weiss temperature is much rougher than an ordering temperature, and can have the wrong sign where couplings compete.", "With the same couplings, quantum spins S would have mean-field and Curie–Weiss temperatures (S + 1)/S times as large as these classical ones.", "The remaining notes are on the crystal's structure and ground state.", "A partly filled 5f shell has several states in r²SCAN, and a calculation can end in one that is up to 0.1 eV per atom above the lowest, with another gap and another ranking of the magnetic orders.", "r²SCAN puts the filled 5f levels of plutonium too high and the empty ones too low, so the real gap may be much wider than r²SCAN's.", "r²SCAN+rVV10 can choose the wrong magnetic order, or give one to a crystal that really has none."], "caution": "Some of these results are doubtful; see the notes after them.", "values": {"curie_temperature_K": null}, "structure": {"cell": {"a": 7.337, "b": 12.626, "c": 8.369, "beta": 107}, "sites": [["Cs", "2a", 0, 0, 0], ["Cs", "4g", 0, 0.3351, 0], ["La", "2d", 0, 0.5, 0.5], ["Pu", "4h", 0, 0.1668, 0.5], ["S", "4i", 0.2211, 0, 0.6849], ["S", "8j", 0.2324, 0.3294, 0.6862]], "relaxed_in": "r²SCAN+rVV10", "starting_structure": "a calculated one from the Alexandria database"}, "ground_state": {"method": "r²SCAN+rVV10", "program": "dft", "energy_above_hull_meV_per_atom": 3, "magnetic_order": "ferromagnetic", "kind_of_order_is_decided_in_this_method": false}, "notes_on_the_results": {"notes": ["Because of the f moments of Pu, none of the figures below is given as a value.", "They are fitted to E = −Σ J e·e over pairs of unit vectors, so a positive J favours parallel spins. There are 7 couplings, out to 8.4 Å, which take in those of longer bonds. Of the couplings, 2 are too small to tell from none, and taken as none. The fit misses the energies by 0.02 meV per spin, where those energies span 6.4 meV per spin. The spins are Pu 5.0 μB, by the orders' net moments. Spin–orbit coupling is left out, and the functional describes the f moments of Pu badly, so what follows may be far from the truth.", "The chief couplings in meV, each with the first atom's number of such neighbours: Pu–Pu +4.03 (1 at 4.21 Å), +0.81 (2 at 4.23 Å), −0.13 (4 at 7.30 Å), −0.49 (2 at 7.34 Å), +0.69 (1 at 8.41 Å).", "All of one atom's couplings add up to: Pu +4.84 meV.", "Cooled in UppASD, the model ends in a spiral or canted state, 0.50 meV per spin below this order. That gain is 17.3% of the cooled state's energy. In that state the Pu–Pu pairs at 4.23 Å that are parallel in this order have a mean cosine of +0.31, and the Pu–Pu pairs at 7.34 Å that are parallel in this order have a mean cosine of −0.81.", "In a classical Monte Carlo (UppASD) the cooled state orders at 5.5 K, against 22 K in mean field. That state isn't the collinear order that was calculated. In one direction its order has next to no stiffness, since its layers or chains are hardly coupled or since couplings cancel, and a lone layer or chain of such spins never quite orders. So the Monte Carlo's figure is only an estimate: the temperature at which the order spreads across the finite sample that was simulated, or across one of its layers. Whether and where the real crystal orders would depend on its anisotropy and on quantum fluctuations, which are left out. The Curie–Weiss temperature is +19 K for these classical spins.", "The remaining notes are on the crystal's structure and ground state.", "The ground state's moments on plutonium are the spins alone, without the orbital moments that spin–orbit coupling brings. The real moments on plutonium, and their order, may be quite different, or they may vanish.", "The magnetic order is undecided, since the lowest states are too close to rank with confidence.", "The gap depends on the order: in r²SCAN+rVV10 and on the same k-points, another state, with opposed spins and no net moment, has a gap that is 0.18 eV wider."]}, "run_times": {"this_property": ["r²SCAN+rVV10 single point, 16 runs (spin-polarised): from 52 s (12 atoms, 48 k-points) to 17 min (24 atoms, 32 k-points) on 16 vCPUs (Intel Xeon), summing to 65 min.", "UppASD, classical Heisenberg Monte Carlo temperature scan with the model's ground state (2 spins and 10 couplings per cell, supercells of some thousands of spins): 44 s on 16 vCPUs (AMD EPYC).", "Together these used 17 vCPU-hours."]}}